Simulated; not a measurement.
{"formula": "ZrTiN2", "space_group": "P4/mmm", "property": "dilute substitutional solute", "of": {"solute": "Sr"}, "method": {"name": "r²SCAN supercell, relaxed in a fixed cell and corrected for its strain", "program": "dft", "known_error": "In pure non-magnetic metals, plain r²SCAN missed 22 measured heats of solution by 0.13 eV on average and up to 0.5, 32 changes of volume by 0.6 Å³ and up to 3.8, with transition metals' the worst, and 18 bindings with a vacancy by 0.07 eV and up to 0.2, and all three heats at saturation were 0.3 to 0.7 eV too high; no compound was checked."}, "notes": ["One atom of Sr took the place of one of Ti or Zr or N in a supercell of 68 atoms that repeats every 9.4 Å, and the atoms were relaxed in the fixed cell. Each of four unlike sites was calculated.", "No site between the atoms was calculated. Each relaxation kept its starting symmetry, so a lower form with less would have been missed. Zero-point motion and the entropy of vibrations are left out.", "An element's sites are numbered in the order in which the structure lists them."], "caution": "Some of these results are doubtful; see the notes after them.", "values": {"replaces": "Ti", "heat_of_solution_from_its_element_eV": -0.46, "chemical_potential_of_the_replaced_atom_for_that_heat_from_its_element_eV": -2.86, "heat_of_solution_at_saturation_eV": 1.06, "change_of_volume_Å3_per_solute_atom": 11.4}, "structure": {"cell": {"a": 3.141, "c": 4.427}, "sites": [["Zr", "1a", 0, 0, 0], ["Ti", "1d", 0.5, 0.5, 0.5], ["N", "1b", 0, 0, 0.5], ["N", "1c", 0.5, 0.5, 0]], "relaxed_in": "r²SCAN", "starting_structure": "an ordered model of a disordered alloy, made by putting other elements into a structure from the Materials Project or the Crystallography Open Database and relaxing it with the learned potential PET-OMat"}, "ground_state": {"method": "r²SCAN", "program": "dft", "energy_above_hull_meV_per_atom": 87, "magnetic_order": "none"}, "notes_on_the_results": {"notes": ["Its heat of solution on Ti is −0.46 eV, counted from fcc Sr (space group Fm-3m, ferromagnetic in r²SCAN, unlike the real metal; the moments lower it by about 8 meV per atom), so dissolving it gives off heat. That is for the growth of the host that favours the solute most, with a chemical potential, counted from the element at 0 K, of −2.86 eV for Ti, in equilibrium with N₂ gas at 1000 K and 1 bar and solid ZrN from our own calculations. It would be 1.13 eV on Zr, 10.16 eV on N1 and 13.88 eV on N2, in the growth that favours each. So those differences aren't site preferences. In a growth in which the host is poorest in Ti, the Sr prefers the site of Ti to that of Zr by 1.58 eV. In a growth in which the host is poorest in Zr, the Sr prefers the site of Ti to that of Zr by 1.58 eV. In a growth in which the host is poorest in N, the Sr prefers the site of Ti to that of Zr by 1.58 eV. At saturation the heat on Ti is 1.06 eV, with chemical potentials, counted from the elements at 0 K, of 0.00 eV for Sr and −1.33 eV for Ti, in equilibrium with solid ZrN from our own calculations and solid SrTiN₂ from the Materials Project. That heat depends on how stable solid ZrN really is, for which only a predicted structure was used. The higher that is, the less dissolves. The host lies 87 meV per atom above its competing phases, which set the chemical potentials. Its own atoms' are on average that much higher, and one element's may be several times that, which would shift the heats.", "Relaxing moves the nearest atoms: 6 N by 0.20 Å outwards on average. By the cell's stress and the host's bulk modulus, each atom of Sr would swell the crystal by 11.4 Å³, or 104% of a mean atom's volume. For the fixed cell's strain, 0.10 eV has been taken off its energy there. For so large a misfit, larger cells changed the heats by up to 0.2 eV in our tests. No moment was put on the solute.", "The remaining notes are on the crystal's structure and ground state.", "Another structure of this formula, one from the Materials Project in space group R-3m, lies 27 meV per atom below the crystal."]}, "run_times": {"this_property": ["Choice of a supercell: 3 s on 16 vCPUs (AMD EPYC).", "r²SCAN single point, 11 runs: from 17 s (4 atoms, 3,570 k-points) to 3.6 min (68 atoms, 210 k-points) on 16 vCPUs (AMD EPYC), summing to 18 min.", "r²SCAN relaxation in a fixed cell, 8 runs (68 atoms, 3×3×3 k-mesh): from 27 s (4 steps) to 2.0 min (9 steps) on 16 vCPUs (AMD EPYC), summing to 7.4 min.", "Together these used 6.9 vCPU-hours.", "Its runs, timed or not, include those on the perfect crystal, but not any shared ones behind its elements' energies and its competing phases."]}}